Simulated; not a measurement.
{"formula": "Ba2TiO4", "space_group": "I4/mmm", "property": "orbital make-up of the electronic states", "method": {"name": "r²SCAN, with Löwdin's projections of the states", "program": "our DFT code", "known_error": "In our tests on 61 crystals, our DFT code and VASP agreed within 0.05 eV on a centre and 1 point on a share nine times in ten, but another choice of orbitals often changes a share by 10 to 60% of itself, and typically moves a centre by 0.1 eV, or by 0.3 for an early metal's d and 0.7 for a metal's p."}, "notes": ["Our DFT code projects the states on free atoms' orbitals, made orthogonal by Löwdin's method, and our own script averages over energy, so counts and shares are approximate.", "A shell's centre is the mean energy of the middle 80% of its filled states, over all its element's atoms, and its marks are the means around their 10% and 90% points. Its count includes its share of the bonds, so a formally empty shell has one too.", "What a shell has below the lowest energy that is counted, as in the 2s bands of N, O and F, is left out, so its count can be short.", "Energies are from the valence-band top, and states are counted down to −12 eV, or −17 for Ba 5p. A shell may have gaps between its marks, so its centre is a mean and needn't be a level. Weight in a distant band can pull a mark far out, and the centre too.", "The shares of the highest filled and the lowest empty state are means over any states that are degenerate with them. Those within 0.3 eV can differ, since a flatter band nearby can outweigh that state.", "The rest of the states lies in shells that aren't named, such as most elements' outer s, or in no orbital, as between the atoms. Most metals' empty p shells aren't projected on, so their neighbours' counts and shares take in part of that weight.", "The empty d shell of Ba is projected on for the shares, and not for the counts.", "The d shell of Ba is wide enough to take in part of the neighbours' states, so its weight in the filled states can be too high.", "These states are calculated without spin–orbit coupling, which would split Ba 5p.", "The remaining notes are on the crystal's structure and ground state.", "The gap in r²SCAN is typically 20 to 30% too narrow, by our tests."], "values": {"filled_shells": {"Ba 5p": {"electrons_per_atom": 5.9, "centre_eV": -10.64, "lower_mark_eV": -11.1, "upper_mark_eV": -9.5}, "Ti 3d": {"electrons_per_atom": 2.0, "centre_eV": -2.82, "lower_mark_eV": -4.2, "upper_mark_eV": -1.6}, "O 2p": {"electrons_per_atom": 5.2, "centre_eV": -1.75, "lower_mark_eV": -3.5, "upper_mark_eV": -0.4}}, "shares_within_0.3_eV_of_the_valence_band_top_percent": {"O 2p": 93, "Ba 5d": 3, "the rest": 4}, "shares_within_0.3_eV_of_the_conduction_band_bottom_percent": {"Ti 3d": 93, "O 2p": 3, "Ba 5d": 3, "the rest": 1}, "shares_of_the_highest_filled_state_percent": {"O 2p": 95, "Ba 5d": 1, "the rest": 4}, "shares_of_the_lowest_empty_state_percent": {"Ti 3d": 96, "Ba 5d": 3, "the rest": 1}}, "structure": {"cell": {"a": 4.006, "c": 13.346}, "sites": [["Ba", "4e", 0, 0, 0.3554], ["Ti", "2a", 0, 0, 0], ["O", "4c", 0, 0.5, 0], ["O", "4e", 0, 0, 0.1478]], "relaxed_in": "r²SCAN", "starting_structure": "a calculated one from the Alexandria database"}, "ground_state": {"method": "r²SCAN", "program": "our DFT code", "energy_above_hull_meV_per_atom": 15, "magnetic_order": "none"}, "notes_on_the_results": {"notes": ["The highest energy at which Ba 5p holds most of the states is −10.23 eV, and the next band begins 5.70 eV above that.", "The remaining notes are on the crystal's structure and ground state.", "The crystal lies 15 meV per atom above another structure of this formula, a measured one (COD 2107242) in space group P2_1/c."]}, "run_times": {"this_property": ["Our DFT code, r²SCAN single point with density of states, 2 runs (7 atoms, 7×7×7 k-mesh, 15×15×15 k-mesh for the density of states): 10 to 12 s each on 16 vCPUs (AMD EPYC).", "Of these, the runs added for the analysis of the shells (methods run: r²SCAN) used 2.7 vCPU-minutes.", "Of these, the runs added for the analysis of the band edges (methods run: r²SCAN) used 3.2 vCPU-minutes.", "A calculation may also rest on runs that weren't added for it."]}}